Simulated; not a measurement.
{"formula": "Y8PSe4S3", "space_group": "R-3m", "property": "plasma frequency and Fermi velocity", "method": {"name": "r²SCAN", "program": "The DFT code and BoltzTraP2 26.3.1", "known_error": "In our tests on 28 metals, its plasma frequencies missed the measured ones by 13% in the median and were mostly too high, most of all in the magnets Fe and FeSn, at 1.7 and 2.6 times the measured."}, "notes": ["BoltzTraP2 interpolated the bands from 1156 irreducible k-points. The sums over the Fermi surface are at 300 K, without spin–orbit coupling. The plasma frequency is Drude's, unscreened. All electrons are taken to have one mean free path λ, which isn't calculated. Correlations that make electrons heavier are left out."], "values": {"plasma_frequency_eV": 3.68, "rms_fermi_velocity_1e5_m_per_s": 5.43, "resistivity_times_mean_free_path_1e-16_ohm_m2": 21.6, "lowest_plasma_frequency_eV": 2.87, "highest_plasma_frequency_eV": 4.03, "resistivity_times_mean_free_path_along_best_axis_1e-16_ohm_m2": 18.4, "resistivity_times_mean_free_path_along_worst_axis_1e-16_ohm_m2": 32.7}, "structure": {"cell": {"a": 7.966, "c": 19.915}, "sites": [["Y", "6c", 0, 0, 0.2586], ["Y", "18h", 0.165, 0.835, 0.0747], ["P", "3a", 0, 0, 0], ["Se", "3b", 0, 0, 0.5], ["Se", "9d", 0.5, 0, 0.5], ["S", "9e", 0.5, 0, 0]], "relaxed_in": "r²SCAN", "starting_structure": "a calculated one from the Alexandria database"}, "ground_state": {"method": "r²SCAN", "program": "dft", "energy_above_hull_meV_per_atom": 1, "magnetic_order": "none"}, "notes_on_the_results": {"notes": ["The plasma frequency is 4.03 eV in the ab plane and 2.87 along c, with a root mean square of 3.68. On their own k-mesh, these sums have 0.40 states per eV and atom at the Fermi level.", "The resistivity times λ is 18.4 × 10⁻¹⁶ Ω m² in the ab plane and 32.7 along c, with a harmonic mean of 21.6."]}, "run_times": {"this_property": ["r²SCAN single point with band energies, 9 runs (16 atoms, 5×5×5 k-mesh): from 9 s (bands at 32 k-points) to 69 s (bands at 1,156 k-points) on 16 vCPUs (AMD EPYC), summing to 4.3 min.", "BoltzTraP2, band interpolation and Boltzmann transport, 5 runs (16 atoms): from 4 s (7 bands, 189 irreducible k-points) to 11 s (6 bands, 1,156 irreducible k-points) on 4 vCPUs (AMD EPYC), summing to 32 s.", "Together these used 71 vCPU-minutes."]}}